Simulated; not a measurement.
{"material": "amorphous SiO₂/largely crystalline HfO₂ with an oxide layer of Al", "family": "dipole layers between amorphous silica and largely crystalline hafnia", "design": {"dopant": "Al", "codopant": null, "share": 50}, "added_cations_1e14_per_cm2": {"Al": 7.26}, "method": "Learned potentials made this structure. NEP89 quenched the two films, and PET-MAD relaxed them, and then, with every mass set to 25 u, melted the middle of the stack at 5000 K, held it at 3200 K for 4.5 ps, cooled it to 1400 K in 9 ps and then to 100 K, and relaxed it. r²SCAN at 500 eV (PAW, Γ point, dipole correction) then relaxed it for up to 12 steps, towards 0.12 eV/Å. Atoms tagged 0 stayed where the potentials put them, and those tagged 2 moved as one body. The undoped stacks' and crystalline oxides' values were calculated beforehand in the DFT code, with the same PAW files. A threshold shift is the vacuum step of a blank, which is the same stack with a layer of HfO₂, less this stack's.", "check_against_measurements": "This method missed its check: for six elements, differences between mean shifts were 0.32 V off, where 0.25 was allowed and predicting no change gives 0.44. That supports a large change's direction, and not its size. The other quantities are unchecked. Measured with Al alone, in other stacks: +40 mV for each 10¹⁴/cm² (Suarez-Segovia et al., IEEE Electron Device Letters), and +0.12 V for 0.56 nm of its oxide (Zheng et al., IEEE Transactions on Electron Devices, 2022).", "limits": "There is no silicon channel, gate metal or fixed charge, and the layer was put at the interface by hand. The potentials have no explicit long-range electrostatics. PET-MAD's energies favour large dipoles more than r²SCAN's do, so it probably exaggerates differences between layers. The slab's free faces can set its gap. The melt's height is fixed by an assumed volume for each oxide, which the added thickness mostly repeats.", "note": "This is one small glass. Its step scatters from glass to glass by 0.6 to 1.2 V, depending on the layer, so only the mean of many is a prediction. A state's shares are as the DFT code divides it among the atoms, and another division would give other shares.", "zero_of_the_shifts": "The blank only adds HfO₂ to HfO₂, which should shift nothing, yet its vacuum step lies 0.26 ± 0.05 V from that of the stack with no layer, for an unknown cause. So the zero of these shifts is unsure by about that much, and those from the blank were mostly more negative than the measured ones.", "threshold_shift_of_all_cells_V": {"mean": 0.183, "standard_error": 0.08, "cells": 128, "mean_from_the_stack_with_no_layer": 0.448}, "r2SCAN": {"vacuum_step_hafnia_less_silica_eV": -2.066, "slab_gap_eV": 3.82, "highest_filled_state_shares": {"O": 0.95, "Si": 0.03, "Hf": 0.01, "Al": 0.01}, "lowest_empty_state_shares": {"O": 0.39, "Si": 0.0, "Hf": 0.61, "Al": 0.0}, "threshold_shift_V": 0.225, "largest_force_left_eV_per_angstrom": 0.213, "dopants": {"Al": {"effective_coordination_number": 4.38, "oxygen_bond_angstrom": 1.812, "share_of_its_oxygens_on_Si": 0.24, "share_of_its_oxygens_on_Hf": 0.79}}, "Si_O_Si_bridges": 42, "oxygens_on_one_Si": 12, "O_O_bonds": 0}, "structure_from_the_learned_potentials": {"cell_angstrom": [10.5, 10.5, 28.0], "elements": "O Si O Si O O Si Si O Si O Si O O O O Si O O O O Si Si O O O Si O O O O O Si O O O O Si O O O O Si O O Si Si Si O O O Si O O Si O O O O O O Si Si O O O O O Si Si Si Si O Hf O O Hf O O O Hf Hf O O O Hf O Hf O Hf O O Hf O O O O Hf O O O O O Hf Hf O O Hf Hf O O Hf Hf O Hf O O Hf O O O O O O O O Hf O Hf O Hf O O O O O O Hf O O O Hf Hf Hf Al O Al Al O O O O O Al O O Al Al O O O O Al Al", "tags": "00111000011111000101011110011001010101110110101111110011011000000000001111222222211212111121222212111111212122222222212111122221112212121111211111111111111111111111", "positions_angstrom": [[10.264, 2.8, 5.399], [2.263, 7.018, 6.944], [0.978, 2.749, 12.881], [7.08, 10.123, 12.075], [3.815, 6.594, 10.772], [3.798, 2.827, 8.189], [10.419, 5.594, 7.439], [8.931, 3.667, 5.908], [3.517, 6.931, 5.941], [4.983, 5.445, 10.787], [8.896, 3.148, 12.716], [3.772, 2.69, 9.798], [8.005, 0.92, 11.762], [4.419, 1.21, 10.082], [2.628, 7.058, 8.524], [5.298, 7.05, 7.764], [6.586, 6.3, 8.357], [6.032, 10.2, 13.299], [7.691, 7.498, 8.422], [9.051, 6.956, 10.767], [1.378, 5.684, 6.76], [1.238, 9.583, 12.672], [4.373, 2.599, 14.5], [9.141, 2.5, 9.932], [1.033, 10.398, 11.224], [4.754, 1.205, 6.247], [3.985, 2.627, 6.584], [6.262, 9.847, 10.715], [0.084, 8.438, 12.63], [5.816, 10.239, 8.218], [1.142, 0.468, 6.03], [3.968, 9.078, 9.826], [9.658, 3.0, 8.469], [0.826, 0.227, 13.791], [2.437, 2.69, 6.036], [2.336, 2.898, 10.578], [10.167, 6.987, 8.216], [9.181, 7.735, 12.222], [4.556, 4.015, 10.232], [5.014, 1.728, 15.701], [7.506, 3.908, 5.122], [1.586, 8.158, 10.414], [5.089, 10.252, 9.718], [3.308, 9.922, 7.34], [5.872, 5.739, 16.805], [5.055, 7.336, 6.177], [0.7, 9.456, 9.932], [9.093, 7.619, 9.274], [6.245, 5.915, 9.885], [6.992, 3.424, 11.25], [9.613, 9.105, 9.711], [1.831, 3.764, 11.877], [1.452, 8.335, 6.436], [1.031, 9.946, 8.436], [3.067, 7.74, 9.906], [2.998, 4.42, 12.728], [5.306, 8.948, 5.954], [0.642, 4.873, 11.712], [5.355, 5.313, 12.369], [5.923, 6.235, 5.312], [10.247, 4.506, 8.622], [1.723, 9.815, 7.014], [6.281, 4.722, 5.883], [6.855, 5.044, 7.372], [4.933, 3.802, 5.955], [8.547, 2.899, 7.291], [9.44, 5.187, 6.218], [0.447, 2.175, 7.884], [0.943, 2.064, 6.315], [4.836, 10.209, 6.912], [1.363, 1.723, 14.064], [8.271, 2.469, 11.34], [7.644, 5.012, 19.205], [9.905, 4.741, 13.239], [0.724, 6.169, 22.815], [0.719, 8.61, 22.876], [9.474, 2.222, 22.454], [2.47, 6.218, 20.856], [4.219, 6.168, 22.813], [2.471, 0.97, 20.872], [2.47, 7.464, 22.445], [4.47, 3.872, 17.243], [7.892, 2.271, 19.223], [9.47, 8.943, 21.063], [4.313, 9.2, 15.716], [5.973, 2.222, 22.454], [4.202, 10.421, 19.201], [6.053, 1.391, 18.81], [0.438, 2.114, 15.388], [2.243, 6.383, 18.727], [5.967, 6.222, 20.855], [0.654, 2.312, 18.613], [0.723, 4.805, 21.338], [2.471, 3.688, 21.057], [7.722, 8.611, 22.878], [0.721, 3.367, 22.873], [7.796, 10.16, 19.1], [9.471, 7.466, 22.446], [2.595, 2.984, 17.196], [0.461, 7.554, 18.642], [0.713, 5.042, 19.26], [5.479, 8.222, 18.271], [1.854, 5.464, 16.977], [9.465, 6.233, 18.788], [4.221, 10.057, 21.354], [0.715, 10.294, 19.258], [9.474, 6.218, 20.859], [0.628, 3.632, 16.982], [7.722, 10.058, 21.357], [5.972, 3.693, 21.059], [7.722, 0.925, 22.831], [2.472, 2.22, 22.454], [0.721, 10.057, 21.355], [9.475, 3.688, 21.055], [7.724, 4.805, 21.336], [0.724, 0.923, 22.831], [4.219, 8.609, 22.875], [9.523, 1.014, 18.763], [4.222, 0.923, 22.83], [9.924, 10.416, 16.997], [6.331, 3.175, 17.531], [7.902, 7.462, 18.355], [4.326, 2.474, 18.853], [5.972, 8.947, 21.067], [7.725, 3.367, 22.869], [5.972, 0.974, 20.872], [5.97, 7.465, 22.445], [7.094, 8.519, 15.969], [6.133, 0.01, 15.245], [7.932, 0.756, 15.114], [4.221, 4.804, 21.338], [2.47, 8.943, 21.063], [4.188, 5.311, 18.865], [9.472, 0.969, 20.873], [9.357, 4.798, 17.396], [7.719, 6.17, 22.809], [2.542, 0.027, 17.253], [2.552, 1.388, 18.702], [4.202, 4.173, 15.118], [2.723, 6.609, 14.463], [4.22, 3.366, 22.87], [6.666, 6.622, 15.168], [1.026, 9.141, 17.418], [6.076, 6.411, 18.702], [8.023, 3.588, 17.971], [2.867, 8.098, 17.959], [9.417, 1.159, 15.823], [3.963, 5.481, 13.724], [2.683, 9.038, 13.147], [6.018, 10.491, 17.357], [7.994, 8.812, 12.389], [2.942, 1.87, 14.24], [5.402, 2.712, 13.305], [7.082, 9.011, 17.783], [0.38, 4.879, 14.997], [0.793, 7.92, 15.898], [4.14, 9.377, 17.594], [6.507, 3.99, 12.858], [5.039, 7.027, 14.191], [9.134, 2.397, 17.081], [7.187, 4.937, 14.24], [9.017, 6.532, 13.292], [3.604, 8.22, 14.414], [1.336, 6.326, 15.478]]}, "structure_after_r2SCAN": {"cell_angstrom": [10.5, 10.5, 28.0], "elements": "O Si O Si O O Si Si O Si O Si O O O O Si O O O O Si Si O O O Si O O O O O Si O O O O Si O O O O Si O O Si Si Si O O O Si O O Si O O O O O O Si Si O O O O O Si Si Si Si O Hf O O Hf O O O Hf Hf O O O Hf O Hf O Hf O O Hf O O O O Hf O O O O O Hf Hf O O Hf Hf O O Hf Hf O Hf O O Hf O O O O O O O O Hf O Hf O Hf O O O O O O Hf O O O Hf Hf Hf Al O Al Al O O O O O Al O O Al Al O O O O Al Al", "tags": "00111000011111000101011110011001010101110110101111110011011000000000001111222222211212111121222212111111212122222222212111122221112212121111211111111111111111111111", "positions_angstrom": [[10.264, 2.8, 5.399], [2.263, 7.018, 6.944], [1.242, 2.394, 12.578], [7.034, 10.115, 11.946], [3.815, 6.504, 10.738], [3.798, 2.827, 8.189], [10.419, 5.594, 7.439], [8.931, 3.667, 5.908], [3.517, 6.931, 5.941], [4.994, 5.369, 10.734], [9.242, 2.763, 12.759], [3.777, 2.661, 9.774], [7.81, 0.969, 11.588], [4.37, 1.154, 10.082], [2.628, 7.058, 8.524], [5.298, 7.05, 7.764], [6.586, 6.3, 8.357], [5.95, 10.118, 13.141], [7.691, 7.498, 8.422], [9.024, 6.934, 10.796], [1.378, 5.684, 6.76], [1.278, 9.416, 12.628], [4.489, 2.421, 14.264], [9.261, 2.4, 9.914], [1.015, 10.298, 11.235], [4.754, 1.205, 6.247], [3.985, 2.627, 6.584], [6.244, 9.701, 10.62], [0.121, 8.263, 12.651], [5.816, 10.239, 8.218], [1.142, 0.468, 6.03], [3.931, 9.04, 9.824], [9.658, 3.0, 8.469], [0.906, 0.043, 13.785], [2.437, 2.69, 6.036], [2.322, 3.042, 10.387], [10.167, 6.987, 8.216], [9.142, 7.758, 12.229], [4.73, 3.869, 10.254], [5.209, 1.676, 15.51], [7.506, 3.908, 5.122], [1.568, 8.088, 10.414], [5.054, 10.208, 9.691], [3.308, 9.922, 7.34], [6.199, 5.599, 16.437], [5.055, 7.336, 6.177], [0.704, 9.403, 9.912], [9.088, 7.592, 9.282], [6.251, 5.9, 9.877], [7.438, 3.649, 11.288], [9.615, 9.07, 9.713], [1.747, 3.713, 11.776], [1.452, 8.335, 6.436], [1.031, 9.946, 8.436], [3.062, 7.69, 9.915], [2.918, 4.419, 12.596], [5.306, 8.948, 5.954], [0.444, 4.694, 11.73], [5.377, 5.192, 12.316], [5.923, 6.235, 5.312], [10.247, 4.506, 8.622], [1.723, 9.815, 7.014], [6.281, 4.722, 5.883], [6.855, 5.044, 7.372], [4.933, 3.802, 5.955], [8.547, 2.899, 7.291], [9.44, 5.187, 6.218], [0.447, 2.175, 7.884], [0.943, 2.064, 6.315], [4.836, 10.209, 6.912], [1.518, 1.548, 13.878], [8.481, 2.413, 11.354], [7.826, 4.819, 18.908], [9.572, 4.672, 13.18], [0.899, 5.932, 22.495], [0.894, 8.374, 22.557], [9.648, 1.986, 22.134], [2.644, 5.981, 20.537], [4.394, 5.931, 22.494], [2.646, 0.734, 20.553], [2.645, 7.227, 22.126], [4.646, 3.62, 16.939], [8.083, 2.088, 18.958], [9.645, 8.706, 20.744], [4.506, 9.098, 15.505], [6.148, 1.986, 22.134], [4.35, 10.191, 18.882], [6.239, 1.24, 18.547], [0.615, 2.041, 15.173], [2.412, 6.152, 18.39], [6.142, 5.985, 20.536], [0.807, 2.103, 18.363], [0.898, 4.568, 21.018], [2.646, 3.452, 20.737], [7.896, 8.374, 22.559], [0.896, 3.13, 22.553], [7.999, 9.935, 18.837], [9.645, 7.23, 22.127], [2.747, 2.8, 16.953], [0.655, 7.345, 18.395], [0.886, 4.798, 18.921], [5.658, 8.034, 17.968], [1.946, 5.273, 16.64], [9.632, 6.055, 18.482], [4.396, 9.82, 21.035], [0.871, 10.078, 18.951], [9.648, 5.982, 20.54], [0.778, 3.451, 16.792], [7.897, 9.822, 21.037], [6.147, 3.456, 20.74], [7.897, 0.688, 22.512], [2.646, 1.984, 22.135], [0.896, 9.82, 21.035], [9.65, 3.452, 20.735], [7.899, 4.568, 21.016], [0.899, 0.687, 22.511], [4.394, 8.372, 22.555], [9.674, 0.806, 18.451], [4.397, 0.686, 22.51], [10.085, 10.248, 16.683], [6.51, 3.017, 17.311], [8.089, 7.282, 18.058], [4.484, 2.259, 18.567], [6.147, 8.71, 20.747], [7.899, 3.131, 22.549], [6.146, 0.738, 20.553], [6.145, 7.228, 22.126], [7.276, 8.398, 15.696], [6.322, -0.109, 15.051], [8.108, 0.604, 14.789], [4.396, 4.568, 21.018], [2.645, 8.706, 20.744], [4.37, 5.118, 18.488], [9.647, 0.733, 20.554], [9.499, 4.61, 17.104], [7.894, 5.933, 22.49], [2.671, -0.177, 16.953], [2.704, 1.17, 18.398], [4.329, 4.011, 14.85], [2.891, 6.539, 14.345], [4.395, 3.129, 22.551], [6.956, 6.582, 14.783], [1.152, 8.94, 17.136], [6.261, 6.199, 18.328], [8.199, 3.404, 17.69], [3.014, 7.868, 17.613], [9.607, 1.002, 15.492], [4.001, 5.364, 13.575], [2.758, 8.9, 13.012], [6.282, 10.362, 17.118], [8.093, 8.954, 12.306], [3.096, 1.632, 14.12], [5.454, 2.524, 13.014], [7.26, 8.828, 17.519], [0.327, 4.847, 14.68], [0.79, 7.724, 15.656], [4.267, 9.148, 17.328], [6.513, 3.869, 12.734], [5.235, 6.968, 13.982], [9.272, 2.194, 16.802], [7.472, 4.64, 14.006], [8.712, 6.666, 13.37], [3.803, 8.122, 14.21], [1.393, 6.182, 15.179]]}, "run_times": ["melt and quench of 2 cells with the learned potential PET-MAD, 64 runs (164 atoms): 2,243 to 5,578 s each on 4 vCPUs (AMD EPYC, Intel Xeon).", "r²SCAN relaxation, 128 runs (164 atoms): 92 to 671 s each on 16 vCPUs (AMD EPYC, Intel Xeon).", "HSE06 single point, 4 runs (164 atoms): 344 to 856 s each on 16 vCPUs (AMD EPYC, Intel Xeon)."]}